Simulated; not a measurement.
{"formula": "RbH2PO3", "space_group": "P2_1/c", "property": "Bader charges", "method": {"name": "r²SCAN, with Bader's analysis of the density", "program": "our DFT code", "known_error": "In our tests on over 100 crystals, our DFT code's and VASP's mean charges of an element differed by 0.01 e in the median, and by about 0.3 e at most, in perchlorates, where our DFT code's match a calculation with all the electrons."}, "notes": ["Sites are numbered by element in the order of the structure's list, and are given only where an element's atoms differ by 0.05 e or more.", "A Bader charge is not an oxidation state: in a salt it's usually smaller, and in an alloy it also counts how the atoms share the space.", "Our own script averages the atoms' charges, and gives any maximum of the density on a bond between two like atoms of a non-metal or metalloid to those atoms.", "The remaining notes are on the crystal's structure and ground state.", "The gap in r²SCAN is typically 20 to 30% too narrow, by our tests."], "structure": {"cell": {"a": 7.547, "b": 8.695, "c": 12.535, "beta": 102.59}, "sites": [["Rb", "4e", 0.0531, 0.0192, 0.2305], ["Rb", "4e", 0.3992, 0.2408, 0.4875], ["H", "4e", 0.1945, 0.5906, 0.0187], ["H", "4e", 0.2676, 0.5916, 0.5487], ["H", "4e", 0.2357, 0.1505, 0.6931], ["H", "4e", 0.3704, 0.6384, 0.2444], ["P", "4e", 0.0719, 0.715, 0.0027], ["P", "4e", 0.4738, 0.5022, 0.2529], ["O", "4e", -0.0008, 0.7368, 0.1036], ["O", "4e", 0.062, 0.1891, 0.604], ["O", "4e", 0.1943, 0.6436, 0.4815], ["O", "4e", 0.3297, 0.1291, 0.7612], ["O", "4e", 0.395, 0.0052, 0.1374], ["O", "4e", 0.4497, 0.5149, 0.847]], "relaxed_in": "r²SCAN", "starting_structure": "a measured one from the Crystallography Open Database"}, "values": {"mean_charges_e": {"Rb": 0.9, "H": 0.03, "P": 3.66, "O": -1.54}, "charges_of_unlike_sites_e": {"H1": -0.6, "H2": 0.67, "H3": 0.67, "H4": -0.6, "O1": -1.57, "O2": -1.57, "O3": -1.49, "O4": -1.49, "O5": -1.56, "O6": -1.57}, "mean_basin_volumes_Å3": {"Rb": 26.6, "H": 6.2, "P": 3.8, "O": 19.0}}, "ground_state": {"method": "r²SCAN", "program": "our DFT code", "energy_above_hull_meV_per_atom": 4, "magnetic_order": "none"}, "run_times": {"this_property": ["Our DFT code, r²SCAN single point with Bader charges (56 atoms, 60 k-points): 38 s on 16 vCPUs (AMD EPYC)."]}}